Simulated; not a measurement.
{"material": "amorphous Sc₃₆Al₃₅Hf₂₉ oxide", "nominal_atomic_percent": {"Al": 13.23, "Hf": 10.96, "O": 62.19, "Sc": 13.61}, "how_its_cells_were_made": "The learned potential PET-MAD-S 1.6 cooled 6 melts of about 100 atoms (starting temperature 3700 to 4400 K) at 82 to 96 K/ps, with its pressure corrected to DFT's, to 45% of their starting temperature, and then to 300 K in a few ps. VASP, in r²SCAN+rVV10 without spin, then relaxed each glass's atoms and volume at 0 K. Springs kept the hot anions from pairing. So fast a quench leaves more disorder than a real glass has, and the composition may really crystallise or unmix.", "cell": "Number 5 of 6. One cell's values scatter about the glass's.", "atoms_in_the_cell": {"Al": 13, "Hf": 11, "O": 61, "Sc": 13}, "structure": {"method": "A learned potential's quench, last relaxed in r²SCAN+rVV10 by our DFT code.", "cubic_cell_side_angstrom": 10.558, "positions_angstrom": {"Al": [[10.17, 6.93, 8.7], [2.99, 7.74, 8.61], [8.25, 8.52, 9.96], [10.3, 8.69, 1.35], [6.68, 6.95, 8.32], [5.57, 1.71, 6.94], [3.34, 3.73, 5.47], [0.69, 4.47, 6.73], [6.65, 7.42, 3.94], [1.12, 8.52, 6.41], [9.41, 6.61, 5.74], [8.19, 1.23, 9.17], [10.13, 3.75, 9.44]], "Hf": [[1.14, 6.77, 3.31], [4.5, 4.58, 10.32], [4.67, 4.79, 3.03], [10.29, 3.77, 3.77], [2.36, 2.63, 1.79], [6.74, 3.92, 8.46], [2.97, 0.15, 6.41], [3.57, 6.65, 5.87], [6.84, 4.77, 5.29], [9.75, 1.54, 1.56], [7.11, 9.83, 2.17]], "O": [[0.07, 2.79, 0.25], [3.18, 3.34, 3.74], [3.26, 8.69, 1.67], [6.32, 1.04, 2.79], [7.81, 10.04, 9.24], [0.97, 10.29, 5.82], [8.78, 0.28, 2.96], [2.3, 4.94, 6.21], [9.86, 0.86, 8.58], [8.04, 1.36, 0.45], [4.61, 4.98, 5.27], [5.75, 8.3, 2.47], [4.05, 10.17, 4.69], [5.14, 7.72, 4.99], [3.75, 9.06, 9.61], [5.84, 5.67, 9.27], [0.76, 3.41, 8.14], [6.2, 3.3, 6.62], [9.1, 0.94, 5.52], [4.78, 0.13, 7.36], [4.06, 6.69, 7.68], [10.13, 5.77, 7.12], [1.09, 4.8, 2.4], [10.38, 5.77, 4.46], [10.48, 5.48, 9.75], [6.36, 5.75, 3.44], [0.51, 3.12, 5.56], [4.45, 3.28, 1.53], [3.06, 6.53, 10.04], [6.3, 8.48, 7.43], [0.25, 10.39, 0.95], [3.81, 2.11, 6.01], [6.32, 3.59, 10.45], [7.38, 9.1, 4.19], [2.93, 8.81, 6.96], [3.43, 1.01, 2.4], [3.23, 6.4, 3.44], [4.74, 5.84, 1.33], [8.59, 3.19, 8.83], [8.42, 7.18, 8.79], [5.55, 0.04, 0.51], [2.34, 1.27, 0.02], [8.52, 3.76, 5.0], [6.38, 8.08, 10.02], [5.96, 3.26, 3.92], [1.87, 0.88, 7.97], [8.82, 2.95, 2.68], [6.57, 1.59, 8.47], [1.17, 7.7, 8.08], [8.47, 8.67, 1.2], [0.82, 7.26, 1.36], [1.92, 7.69, 5.03], [10.51, 8.55, 3.2], [2.49, 3.92, 0.08], [10.18, 8.53, 9.9], [0.73, 2.14, 2.88], [7.83, 6.66, 5.07], [7.11, 5.53, 7.21], [9.94, 8.25, 6.02], [4.28, 3.25, 8.7], [6.26, 0.95, 5.44]], "Sc": [[6.15, 2.0, 0.97], [3.87, 8.5, 3.48], [5.9, 9.51, 5.82], [7.73, 1.9, 4.25], [4.68, 7.64, 0.51], [3.54, 10.4, 0.75], [0.65, 10.36, 9.53], [1.46, 5.65, 0.43], [0.01, 1.43, 6.73], [9.52, 9.72, 4.57], [4.68, 1.58, 3.93], [5.82, 9.85, 8.99], [2.46, 2.56, 9.03]]}}, "density": {"method": "The volume that VASP's r²SCAN+rVV10 gave after the learned potential's quench.", "known_error": "It was 4% from the measured density (root mean square) in 45 oxide glasses and dense films.", "g_per_cm3": 5.47}, "thermal_conductivity": {"method": "Calculated by the harmonic theory of Allen and Feldman, in r²SCAN+rVV10 without spin, by our plane-wave PAW DFT code. That relaxed the cell's atoms again at its volume, to 0.003 eV/Å, and found its force constants by perturbation theory, at 500 eV and Γ. They were interpolated to 4×4×4 wavevectors, with the long-ranged forces of the Born charges. A mode's diffusivity sums its couplings to the others by the heat flux, and we gave that sum's delta function a Gaussian's standard deviation of 1.3 meV, which is four spacings of the lower half of the modes. The modes have Bose–Einstein statistics, and the structure is frozen at every temperature. Anharmonicity, the long free paths of sound waves, any electrons' heat and a film's interfaces are left out.", "known_error": "It usually reads low, and it failed its check on films. For about 55 bulk oxide glasses at room temperature, it gave a median 0.8 of the measured value, and 0.65 to 1.1 for eight in ten. About a quarter of those were measured as diffusivities, which we multiplied by our own heat capacities. For 19 oxide and nitride films the median was 0.8 too, but that range was 0.5 to 1.6, and it predicted the changes between one laboratory's films no better than assuming none. In–Zn and In–Ga–Zn oxides read 0.45 to 0.75, and no oxide of Hf or Zr could be checked. Other temperatures are nearly unchecked, and the cold values can be much lower still, as Si₃N₄'s was at 100 K.", "at_300_k_w_per_m_k": 0.975, "along_x_y_and_z_at_300_k_w_per_m_k": [0.97, 0.992, 0.964], "by_temperature_w_per_m_k": {"100 K": 0.413, "150 K": 0.619, "200 K": 0.776, "250 K": 0.892, "300 K": 0.975, "400 K": 1.08, "500 K": 1.14, "600 K": 1.18}}, "dielectric_response": {"method": "Perturbation theory in r²SCAN+rVV10 by our DFT code, on a shifted 2×2×2 mesh, with the ions' part from the harmonic modes at Γ. One soft mode can dominate that part in a cell.", "known_error": "These weren't themselves checked against measurements. In 356 oxide cells both constants were a median 2% above those of a method in VASP, whose static constant erred by about 25% against measured oxides. That one was 1.6 to 1.8 times too high for five of nine films with much La or Zr, and only 0.4 to 0.6 of the four highest measured constants, those of Nb₂O₅, SrTa₂O₆, LaLuO₃ and a bismuth borate.", "electronic_dielectric_constant": 3.74, "static_dielectric_constant": 14.3, "mean_born_charges_e": {"Al": 2.95, "Hf": 4.67, "O": -2.24, "Sc": 3.62}}, "run_times": ["r²SCAN+rVV10 relaxation, perturbation theory with a field and Allen–Feldman sums in our DFT code (98 atoms): 517 s on 16 vCPUs (AMD EPYC)."]}